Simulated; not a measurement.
{"material": "amorphous SiO₂/largely crystalline HfO₂ with an oxide layer of 50% Ag and 50% Lu, at 10.9×10¹⁴ cations/cm²", "family": "thinner and thicker dipole layers between amorphous silica and largely crystalline hafnia", "design": {"dopant": "Lu", "codopant": "Ag", "share": 50, "cations": 12}, "added_cations_1e14_per_cm2": {"Ag": 5.44, "Lu": 5.44}, "method": "Learned potentials made this structure. NEP89 quenched the two films, and PET-MAD relaxed them, and then, with every mass set to 25 u, melted the middle of the stack at 5000 K, held it at 3200 K for 4.5 ps, cooled it to 1400 K in 9 ps and then to 100 K, and relaxed it. r²SCAN at 500 eV (PAW, Γ point, dipole correction) then relaxed it for up to 12 steps, towards 0.12 eV/Å. Atoms tagged 0 stayed where the potentials put them, and those tagged 2 moved as one body. The undoped stacks' and crystalline oxides' values were calculated beforehand in the DFT code, with the same PAW files. A threshold shift is the vacuum step of a blank, which is the same stack with a layer of HfO₂, less this stack's. The blank's layer has as many cations as this one. What HSE06 adds to the blank is taken from a blank with eight. No cell was tested for whether bonds still join the silica to the hafnia.", "check_against_measurements": "At this dose the method failed its check. With La, Al and Y, mean shifts from the blank were 0.37 V off, where predicting no shift gives 0.29, though the three came out in the measured order. From the stack with no layer, which wasn't the check's zero, they were 0.20 V off. The measured values were interpolated or scaled from other doses, and the other elements and quantities are unchecked at this one. No measured shift was compared for Ag. No measured shift was compared for Lu.", "limits": "There is no silicon channel, gate metal or fixed charge, and the layer was put at the interface by hand. The potentials have no explicit long-range electrostatics. PET-MAD's energies favour large dipoles more than r²SCAN's do, so it probably exaggerates differences between layers. The slab's free faces can set its gap. The melt's height is fixed by an assumed volume for each oxide, which the added thickness mostly repeats.", "note": "This is one small glass. Its step scatters from glass to glass by 0.6 to 1.2 V, depending on the layer, so only the mean of many is a prediction. A state's shares are as the DFT code divides it among the atoms, and another division would give other shares.", "zero_of_the_shifts": "The blank only adds HfO₂ to HfO₂, which should shift nothing, yet its vacuum step lies 0.41 ± 0.05 V from that of the stack with no layer, for an unknown cause. So the zero of these shifts is unsure by about that much, and those from the blank were mostly more negative than the measured ones.", "threshold_shift_of_all_cells_V": {"mean": -1.001, "standard_error": 0.092, "cells": 122, "mean_from_the_stack_with_no_layer": -0.573}, "r2SCAN": {"vacuum_step_hafnia_less_silica_eV": -2.107, "slab_gap_eV": 1.598, "highest_filled_state_shares": {"O": 0.8, "Si": 0.04, "Hf": 0.0, "Lu": 0.0, "Ag": 0.17}, "lowest_empty_state_shares": {"O": 0.42, "Si": 0.03, "Hf": 0.11, "Lu": 0.02, "Ag": 0.42}, "threshold_shift_V": 0.268, "largest_force_left_eV_per_angstrom": 0.096, "dopants": {"Ag": {"effective_coordination_number": 3.31, "oxygen_bond_angstrom": 2.331, "share_of_its_oxygens_on_Si": 0.67, "share_of_its_oxygens_on_Hf": 0.39}, "Lu": {"effective_coordination_number": 5.36, "oxygen_bond_angstrom": 2.205, "share_of_its_oxygens_on_Si": 0.33, "share_of_its_oxygens_on_Hf": 0.7}}, "Si_O_Si_bridges": 40, "oxygens_on_one_Si": 16, "O_O_bonds": 0}, "structure_from_the_learned_potentials": {"cell_angstrom": [10.5, 10.5, 30.0], "elements": "O O O O O Si Si O O O O O O O Si O O Si O O O Si Si Si Si O O Si O O O Si O Si O O O O O O O Si O O O Si O Si O O Si Si O O Si O Si O O Si Si O O O Si O Si O O Si O Si O O O O Hf Hf O Hf Hf O O O O O O O O Hf O O Hf Hf O Hf O Hf Hf O O O Hf O Hf Hf O Hf O Hf O O O O Hf O Hf Hf O Hf O Hf O Hf O O O O O O O O O O O O O O O Hf Hf Hf O O Lu Ag O O O O O Lu Lu Ag Ag O O O O Lu Lu Lu O O O Ag Ag Ag", "tags": "000100001100000111100001011101001111100100100110101111101101001110011110211212212211111222212122211111211222112122121222111211122212112221212112111111111111111111111111", "positions_angstrom": [[8.595, 2.858, 5.346], [7.49, 2.323, 7.656], [4.572, 2.184, 7.94], [7.561, 5.115, 13.155], [8.938, 7.068, 8.597], [7.246, 3.088, 6.247], [4.482, 1.883, 6.351], [7.182, 4.684, 6.529], [0.688, 5.687, 9.39], [5.087, 10.328, 9.472], [0.291, 10.341, 8.01], [3.583, 8.041, 5.894], [9.866, 8.601, 6.304], [5.073, 6.066, 6.458], [10.054, 2.414, 5.948], [9.305, 7.079, 13.118], [6.043, 2.281, 15.527], [4.572, 1.432, 9.37], [4.965, 4.67, 12.054], [5.875, 2.416, 5.667], [7.478, 7.368, 6.496], [3.532, 6.531, 6.498], [8.811, 2.454, 8.578], [6.222, 8.134, 13.426], [6.568, 6.095, 7.032], [8.942, 4.064, 9.171], [3.037, 0.95, 9.745], [3.299, 4.624, 11.828], [2.935, 6.519, 8.018], [5.07, 7.194, 14.03], [10.207, 0.818, 5.61], [3.209, 9.513, 6.481], [2.31, 5.396, 12.78], [10.122, 10.033, 12.072], [0.839, 9.278, 12.859], [10.082, 0.473, 18.578], [8.957, 1.167, 9.508], [2.65, 5.409, 5.684], [6.499, 6.269, 8.653], [5.347, 2.359, 10.435], [4.184, 0.282, 6.106], [2.167, 3.931, 6.225], [3.133, 4.967, 10.248], [8.343, 9.506, 8.123], [10.048, 2.59, 7.558], [8.105, 6.31, 12.227], [3.974, 5.25, 15.096], [9.527, 10.202, 9.02], [8.905, 5.953, 10.889], [0.786, 3.398, 5.522], [3.865, 6.885, 15.075], [10.212, 1.804, 13.801], [9.942, 9.578, 10.498], [2.966, 8.806, 10.648], [8.903, 8.336, 14.066], [2.064, 4.099, 7.86], [3.431, 9.84, 9.568], [8.655, 2.015, 14.267], [1.741, 9.798, 5.886], [9.493, 5.641, 9.396], [8.673, 8.107, 7.328], [3.147, 9.31, 8.084], [8.791, 9.638, 13.033], [6.897, 7.44, 12.096], [3.638, 6.901, 18.071], [3.262, 2.797, 5.82], [2.335, 5.307, 8.93], [4.159, 7.374, 16.617], [5.963, 2.481, 13.021], [5.0, 3.001, 11.879], [10.202, 1.124, 12.285], [0.245, 10.005, 6.42], [4.002, 2.742, 24.588], [2.721, 3.208, 20.369], [7.39, 8.122, 14.591], [1.561, 2.741, 24.648], [9.488, 1.032, 20.435], [2.71, 4.49, 24.222], [9.21, 7.99, 22.634], [1.183, 9.353, 14.991], [0.122, 6.24, 23.124], [9.251, 9.746, 24.584], [5.083, 6.463, 21.049], [2.55, 5.788, 20.644], [1.894, 1.053, 19.017], [10.027, 8.335, 18.642], [5.063, 2.601, 21.047], [9.25, 2.745, 24.586], [6.809, 2.743, 24.641], [2.709, 0.99, 24.221], [6.49, 0.993, 22.823], [7.807, 6.774, 20.516], [7.956, 4.492, 24.215], [0.977, 4.381, 20.156], [1.561, 9.739, 24.647], [0.124, 2.742, 23.118], [9.213, 0.999, 22.63], [7.826, 2.145, 16.498], [1.119, 1.861, 17.285], [0.141, 2.668, 20.987], [0.57, 5.345, 15.82], [7.759, 0.166, 15.889], [2.709, 7.989, 24.224], [2.599, 7.864, 14.682], [1.232, 9.536, 18.825], [5.372, 6.243, 23.114], [6.486, 4.493, 22.824], [7.957, 7.992, 24.216], [2.453, 2.634, 16.119], [6.361, 8.147, 20.068], [3.962, 0.993, 22.636], [8.002, 9.765, 20.215], [6.81, 6.243, 24.639], [4.003, 9.745, 24.593], [9.48, 7.902, 20.509], [3.961, 7.996, 22.637], [3.228, 7.66, 20.727], [7.959, 0.993, 24.213], [1.238, 0.992, 22.832], [0.125, 9.74, 23.117], [0.082, 6.31, 21.012], [7.935, 4.499, 20.613], [0.02, 9.733, 20.968], [5.372, 2.742, 23.115], [0.514, 0.754, 14.805], [9.919, 8.53, 15.306], [9.811, 2.566, 16.753], [1.236, 4.493, 22.836], [1.563, 6.24, 24.654], [4.005, 6.243, 24.59], [2.611, 9.578, 20.421], [6.81, 9.743, 24.642], [5.395, 9.709, 20.995], [9.404, 4.684, 19.361], [9.207, 4.498, 22.631], [3.959, 4.496, 22.634], [9.251, 6.242, 24.595], [6.805, 8.475, 18.196], [1.238, 7.987, 22.835], [3.31, 1.238, 20.437], [5.371, 9.743, 23.118], [4.333, 4.55, 20.333], [8.006, 2.436, 20.704], [6.488, 7.994, 22.825], [9.731, 4.643, 17.207], [9.517, 4.826, 14.265], [6.273, 4.457, 19.668], [4.582, 1.118, 18.952], [2.215, 7.581, 18.582], [1.042, 3.721, 18.304], [5.7, 9.64, 13.235], [6.401, 1.087, 20.125], [1.969, 4.267, 14.772], [4.401, 2.943, 17.267], [1.496, 7.242, 11.658], [3.889, 5.341, 18.412], [0.515, 3.167, 13.716], [7.718, 4.238, 16.216], [4.518, 7.831, 19.136], [6.173, 4.252, 14.551], [8.392, 9.745, 17.722], [6.894, 0.772, 14.008], [3.346, 2.967, 12.082], [7.492, 1.261, 18.277], [1.59, 10.013, 16.877], [5.097, 9.906, 17.635], [5.985, 8.202, 9.275], [3.514, 9.302, 12.691]]}, "structure_after_r2SCAN": {"cell_angstrom": [10.5, 10.5, 30.0], "elements": "O O O O O Si Si O O O O O O O Si O O Si O O O Si Si Si Si O O Si O O O Si O Si O O O O O O O Si O O O Si O Si O O Si Si O O Si O Si O O Si Si O O O Si O Si O O Si O Si O O O O Hf Hf O Hf Hf O O O O O O O O Hf O O Hf Hf O Hf O Hf Hf O O O Hf O Hf Hf O Hf O Hf O O O O Hf O Hf Hf O Hf O Hf O Hf O O O O O O O O O O O O O O O Hf Hf Hf O O Lu Ag O O O O O Lu Lu Ag Ag O O O O Lu Lu Lu O O O Ag Ag Ag", "tags": "000100001100000111100001011101001111100100100110101111101101001110011110211212212211111222212122211111211222112122121222111211122212112221212112111111111111111111111111", "positions_angstrom": [[8.595, 2.858, 5.346], [7.49, 2.323, 7.656], [4.572, 2.184, 7.94], [7.837, 5.383, 13.2], [8.938, 7.068, 8.597], [7.246, 3.088, 6.247], [4.482, 1.883, 6.351], [7.182, 4.684, 6.529], [0.731, 5.707, 9.374], [5.219, 10.337, 9.328], [0.291, 10.341, 8.01], [3.583, 8.041, 5.894], [9.866, 8.601, 6.304], [5.073, 6.066, 6.458], [10.054, 2.414, 5.948], [9.565, 7.286, 13.053], [6.694, 2.332, 15.349], [4.698, 1.431, 9.359], [5.434, 4.851, 11.461], [5.875, 2.416, 5.667], [7.478, 7.368, 6.496], [3.532, 6.531, 6.498], [8.811, 2.454, 8.578], [6.492, 8.392, 13.134], [6.568, 6.095, 7.032], [8.957, 4.074, 9.169], [3.197, 0.924, 9.838], [3.787, 4.832, 11.637], [2.935, 6.519, 8.018], [5.198, 7.534, 13.489], [10.207, 0.818, 5.61], [3.209, 9.513, 6.481], [2.922, 5.694, 12.632], [10.394, 10.058, 11.96], [1.092, 9.244, 12.705], [10.949, 0.432, 18.139], [8.952, 1.164, 9.518], [2.65, 5.409, 5.684], [6.499, 6.269, 8.653], [5.562, 2.295, 10.41], [4.184, 0.282, 6.106], [2.167, 3.931, 6.225], [3.196, 4.823, 10.148], [8.343, 9.506, 8.123], [10.048, 2.59, 7.558], [8.364, 6.498, 12.184], [4.602, 5.367, 14.778], [9.527, 10.202, 9.02], [9.117, 5.962, 10.898], [0.786, 3.398, 5.522], [4.288, 6.976, 14.698], [10.769, 1.835, 13.587], [10.024, 9.556, 10.45], [3.283, 8.787, 10.672], [9.114, 8.519, 14.015], [2.064, 4.099, 7.86], [3.592, 9.826, 9.534], [9.232, 2.06, 14.121], [1.741, 9.798, 5.886], [9.539, 5.644, 9.365], [8.673, 8.107, 7.328], [3.147, 9.31, 8.084], [9.075, 9.828, 12.988], [7.25, 7.673, 11.876], [4.482, 6.987, 17.626], [3.262, 2.797, 5.82], [2.335, 5.307, 8.93], [4.874, 7.524, 16.149], [6.542, 2.808, 12.851], [5.489, 3.218, 11.741], [10.648, 1.136, 12.087], [0.245, 10.005, 6.42], [4.857, 2.692, 24.128], [3.58, 3.186, 19.867], [7.556, 8.28, 14.405], [2.416, 2.691, 24.188], [10.255, 1.04, 19.948], [3.565, 4.441, 23.762], [10.065, 7.94, 22.174], [1.556, 9.27, 14.769], [0.976, 6.19, 22.664], [10.106, 9.696, 24.124], [5.928, 6.437, 20.573], [3.406, 5.763, 20.19], [2.768, 1.024, 18.551], [10.888, 8.287, 18.213], [5.891, 2.536, 20.583], [10.105, 2.695, 24.126], [7.664, 2.693, 24.181], [3.564, 0.94, 23.761], [7.345, 0.943, 22.363], [8.654, 6.688, 20.138], [8.811, 4.442, 23.755], [1.825, 4.333, 19.7], [2.415, 9.689, 24.187], [0.978, 2.692, 22.658], [10.068, 0.949, 22.17], [8.541, 2.155, 16.289], [1.832, 1.782, 16.843], [0.998, 2.588, 20.518], [1.244, 5.339, 15.408], [8.172, 0.18, 15.677], [3.564, 7.939, 23.764], [2.88, 7.787, 14.559], [2.068, 9.532, 18.468], [6.226, 6.193, 22.654], [7.34, 4.443, 22.364], [8.812, 7.942, 23.756], [3.142, 2.521, 15.603], [7.229, 8.06, 19.624], [4.817, 0.943, 22.176], [8.826, 9.623, 19.796], [7.664, 6.193, 24.179], [4.858, 9.695, 24.133], [10.306, 7.853, 20.061], [4.816, 7.947, 22.177], [4.089, 7.643, 20.271], [8.814, 0.943, 23.753], [2.093, 0.942, 22.372], [0.98, 9.69, 22.657], [0.945, 6.286, 20.564], [8.748, 4.458, 20.229], [0.845, 9.711, 20.497], [6.227, 2.692, 22.655], [1.061, 0.775, 14.589], [10.156, 8.693, 15.253], [10.515, 2.554, 16.434], [2.091, 4.443, 22.376], [2.417, 6.19, 24.194], [4.86, 6.193, 24.13], [3.454, 9.574, 20.054], [7.665, 9.693, 24.182], [6.252, 9.62, 20.58], [10.24, 4.618, 18.999], [10.062, 4.448, 22.171], [4.813, 4.446, 22.174], [10.106, 6.192, 24.135], [7.775, 8.256, 17.77], [2.093, 7.937, 22.375], [4.155, 1.191, 19.982], [6.226, 9.693, 22.658], [5.17, 4.538, 19.816], [8.8, 2.425, 20.41], [7.342, 7.944, 22.365], [10.481, 4.64, 16.843], [10.084, 4.917, 13.817], [7.114, 4.42, 19.233], [5.487, 0.868, 18.568], [3.058, 7.613, 18.2], [1.844, 3.686, 17.851], [6.085, 9.938, 12.952], [7.233, 0.986, 19.798], [2.647, 4.231, 14.375], [4.931, 1.973, 16.733], [1.682, 7.257, 11.466], [4.781, 5.439, 17.95], [1.06, 3.196, 13.411], [8.402, 4.222, 16.079], [5.378, 7.91, 18.67], [6.712, 4.366, 14.656], [9.25, 9.642, 17.323], [7.387, 0.981, 13.752], [3.893, 3.261, 12.274], [8.534, 1.223, 18.104], [2.298, 10.004, 16.479], [6.154, 9.809, 16.81], [6.042, 8.197, 9.274], [3.828, 9.809, 12.539]]}, "run_times": ["melt and quench of 2 cells with the learned potential PET-MAD, 64 runs (168 atoms): 2,308 to 5,326 s each on 4 vCPUs (AMD EPYC, Intel Xeon).", "r²SCAN relaxation, 125 runs (168 atoms): 147 to 1,434 s each on 16 vCPUs (AMD EPYC, Intel Xeon).", "HSE06 single point, 4 runs (168 atoms): 546 to 1,213 s each on 16 vCPUs (AMD EPYC, Intel Xeon)."]}